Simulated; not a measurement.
{"formula": "Rb3LiPu2O9", "space_group": "P-3m1", "property": "effective masses", "method": {"name": "r²SCAN without spin–orbit coupling or phonons, as the bare bands' conductivity masses, averaged over each edge's carriers at 300 K", "program": "The DFT code and BoltzTraP2 26.3.1", "known_error": "We have no test on magnets or on bands as narrow as its electrons', whose masses depend strongly on the functional, and whose real carriers often hop as small polarons."}, "notes": ["A carrier's mass is the harmonic mean over directions.", "The distance to the next band is the least at one k-point, among the states within 0.1 eV of the edge.", "The moments are held in their order, which a real crystal may have lost at 300 K. Another order, even of nearly the same energy, can halve or double a heavy mass.", "In reality an actinide's 5f bands are much changed by spin–orbit coupling and by correlation, which are left out, so the figures for any edge that is made of them are only a rough guide.", "The remaining notes are on the crystal's structure and ground state.", "A partly filled 5f shell has several states in r²SCAN, and a calculation can end in one that is up to 0.1 eV per atom above the lowest, with another gap and another ranking of the magnetic orders.", "r²SCAN puts the filled 5f levels of plutonium too high and the empty ones too low, so the real gap may be much wider than r²SCAN's, as it was by 1.5 to 2 eV in our tests of three dioxides.", "With spin–orbit coupling a gap in r²SCAN is usually too narrow, so it needn't be nearer the real one than the gap without.", "r²SCAN can choose the wrong magnetic order, or give one to a crystal that really has none."], "caution": "Some of these results are doubtful; see the notes after them.", "values": {"electron_mass_mₑ": 4.0, "electron_masses_by_direction_mₑ": {"in the ab plane": 2.8, "along c": 34}, "electron_density_of_states_mass_mₑ": 7.1, "effective_density_of_conduction_states_at_300_K_per_cm3": 4.8e+20, "conduction_bottom_at": "A", "distance_to_the_next_conduction_band_of_its_spin_eV": 0.0, "hole_mass_mₑ": 3.0, "hole_masses_by_direction_mₑ": {"in the ab plane": 4.3, "along c": 1.8}, "hole_density_of_states_mass_mₑ": 7.3, "effective_density_of_valence_states_at_300_K_per_cm3": 4.9e+20, "valence_top_at": "A", "distance_to_the_next_valence_band_of_its_spin_eV": 0.0}, "structure": {"cell": {"a": 6.006, "c": 7.405}, "sites": [["Rb", "1a", 0, 0, 0], ["Rb", "2d", "1/3", "2/3", 0.3471], ["Li", "1b", 0, 0, 0.5], ["Pu", "2d", "1/3", "2/3", 0.8356], ["O", "3e", 0.5, 0, 0], ["O", "6i", 0.1817, 0.8183, 0.6881]], "relaxed_in": "r²SCAN", "starting_structure": "a calculated one from the Alexandria database"}, "ground_state": {"method": "r²SCAN", "program": "dft", "energy_above_hull_meV_per_atom": 58, "magnetic_order": "antiferromagnetic"}, "notes_on_the_results": {"notes": ["Two bands of one spin meet at the conduction bottom, to within 5 meV.", "Two bands of one spin meet at the valence top, to within 5 meV.", "The gap of these bands, 1.58 eV, is well under HSE06's, 2.70, so their edges may be other states than the real ones, or have other shapes.", "The remaining notes are on the crystal's structure and ground state.", "The ground state's moments on plutonium are the spins alone, without the orbital moments that spin–orbit coupling brings. The real moments on plutonium, and their order, may be quite different, or they may vanish."]}, "run_times": {"this_property": ["r²SCAN single point with band energies, 5 runs (15 atoms, 144 k-points, spin-polarised): from 16 s (bands at 38 k-points) to 2.3 min (bands at 320 k-points) on 16 vCPUs, summing to 7.5 min.", "BoltzTraP2, band interpolation and Boltzmann transport (15 atoms, 16 bands, 489 irreducible k-points): 7 s on 4 vCPUs (AMD EPYC).", "Together these used 2.0 vCPU-hours."]}}